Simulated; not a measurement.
{"material": "amorphous SiO₂/largely crystalline HfO₂ with an oxide layer of 75% Sr and 25% Ti", "family": "dipole layers between amorphous silica and largely crystalline hafnia", "design": {"dopant": "Ti", "codopant": "Sr", "share": 75}, "added_cations_1e14_per_cm2": {"Sr": 5.44, "Ti": 1.81}, "method": "Learned potentials made this structure. NEP89 quenched the two films, and PET-MAD relaxed them, and then, with every mass set to 25 u, melted the middle of the stack at 5000 K, held it at 3200 K for 4.5 ps, cooled it to 1400 K in 9 ps and then to 100 K, and relaxed it. r²SCAN at 500 eV (PAW, Γ point, dipole correction) then relaxed it for up to 12 steps, towards 0.12 eV/Å. Atoms tagged 0 stayed where the potentials put them, and those tagged 2 moved as one body. The undoped stacks' and crystalline oxides' values were calculated beforehand in the DFT code, with the same PAW files. A threshold shift is the vacuum step of a blank, which is the same stack with a layer of HfO₂, less this stack's.", "check_against_measurements": "This method missed its check: for six elements, differences between mean shifts were 0.32 V off, where 0.25 was allowed and predicting no change gives 0.44. That supports a large change's direction, and not its size. The other quantities are unchecked. Measured with Sr alone, in other stacks: the most negative of five caps of unknown dose (Kirsch et al., Applied Physics Letters, 2008), whose shifts were 0.25 to 0.6 V in size (Sivasubramani et al., VLSI Symposium 2007). Measured with Ti alone, in other stacks: about +0.25 V for 1 nm of its oxide (Maeng et al., Applied Physics Letters 96, 082905, 2010).", "limits": "There is no silicon channel, gate metal or fixed charge, and the layer was put at the interface by hand. The potentials have no explicit long-range electrostatics. PET-MAD's energies favour large dipoles more than r²SCAN's do, so it probably exaggerates differences between layers. The slab's free faces can set its gap. The melt's height is fixed by an assumed volume for each oxide, which the added thickness mostly repeats.", "note": "This is one small glass. Its step scatters from glass to glass by 0.6 to 1.2 V, depending on the layer, so only the mean of many is a prediction. A state's shares are as the DFT code divides it among the atoms, and another division would give other shares.", "zero_of_the_shifts": "The blank only adds HfO₂ to HfO₂, which should shift nothing, yet its vacuum step lies 0.26 ± 0.05 V from that of the stack with no layer, for an unknown cause. So the zero of these shifts is unsure by about that much, and those from the blank were mostly more negative than the measured ones.", "threshold_shift_of_all_cells_V": {"mean": -0.927, "standard_error": 0.08, "cells": 128, "mean_from_the_stack_with_no_layer": -0.662}, "r2SCAN": {"vacuum_step_hafnia_less_silica_eV": 0.155, "slab_gap_eV": 3.548, "highest_filled_state_shares": {"Si": 0.0, "O": 0.92, "Hf": 0.01, "Sr": 0.04, "Ti": 0.02}, "lowest_empty_state_shares": {"Si": 0.01, "O": 0.21, "Hf": 0.03, "Sr": 0.02, "Ti": 0.74}, "threshold_shift_V": -2.176, "largest_force_left_eV_per_angstrom": 0.105, "dopants": {"Sr": {"effective_coordination_number": 4.63, "oxygen_bond_angstrom": 2.474, "share_of_its_oxygens_on_Si": 0.47, "share_of_its_oxygens_on_Hf": 0.37}, "Ti": {"effective_coordination_number": 4.0, "oxygen_bond_angstrom": 1.861, "share_of_its_oxygens_on_Si": 0.22, "share_of_its_oxygens_on_Hf": 0.44}}, "Si_O_Si_bridges": 44, "oxygens_on_one_Si": 8, "O_O_bonds": 0}, "structure_from_the_learned_potentials": {"cell_angstrom": [10.5, 10.5, 29.0], "elements": "Si O O Si O O Si O O O O O O O O O O O Si Si O Si O O O O Si Si O O Si O O Si Si O Si O Si Si O O O O Si Si O O O O O O O Si Si O O O Si Si Si O O Si O O O Si O O O Si O Hf Hf O Hf O O O Hf O O Hf O O O O O O Hf Hf Hf O O O O Hf O Hf Hf O O Hf Hf O O Hf O Hf Hf O Hf O Hf O Hf O O O O O Hf O O Hf O O O Hf O O O O O O O O O O O Hf O Hf O Sr O O Sr Sr Sr Sr O Ti O O Ti O Sr O O O", "tags": "110110010111001001101111011001000100010100000111100100100011011010001010111222122112212221121211222211121221122221121111221122121121211221221112111111111111111111", "positions_angstrom": [[3.925, 9.966, 12.566], [3.555, 6.706, 9.792], [6.627, 9.704, 5.389], [9.18, 1.718, 11.706], [4.174, 2.884, 13.684], [6.718, 4.893, 7.583], [4.509, 2.993, 8.296], [5.875, 2.92, 9.143], [7.6, 8.615, 7.681], [10.497, 0.922, 12.318], [6.014, 4.158, 15.198], [9.362, 8.847, 9.914], [5.556, 5.339, 5.246], [1.045, 4.351, 5.907], [3.873, 9.482, 9.687], [8.348, 3.036, 8.246], [1.243, 9.675, 5.52], [7.537, 4.582, 10.186], [9.869, 4.634, 11.883], [0.204, 8.68, 6.297], [5.219, 0.165, 11.878], [6.775, 10.105, 11.84], [4.084, 9.632, 14.109], [1.513, 8.112, 10.152], [4.457, 6.346, 7.366], [7.811, 0.935, 12.016], [3.129, 8.185, 10.349], [7.862, 9.688, 6.466], [9.864, 2.401, 6.21], [10.46, 4.415, 10.355], [4.021, 10.445, 8.406], [7.293, 3.114, 5.798], [2.915, 6.08, 5.273], [0.362, 2.971, 9.758], [3.371, 5.82, 8.428], [4.822, 3.277, 6.717], [7.117, 3.914, 8.827], [0.964, 0.024, 10.005], [1.555, 5.878, 6.162], [4.407, 3.946, 14.831], [3.652, 4.265, 8.846], [3.831, 10.454, 5.285], [1.917, 5.953, 7.744], [3.85, 1.557, 8.495], [6.113, 4.17, 6.244], [1.316, 0.856, 11.346], [6.968, 9.642, 10.253], [8.754, 5.829, 11.973], [2.578, 0.343, 12.185], [1.891, 1.73, 6.138], [5.171, 9.845, 7.424], [1.589, 2.389, 10.754], [8.015, 0.734, 6.955], [0.844, 2.901, 6.643], [7.347, 5.952, 11.066], [9.223, 9.119, 5.788], [2.683, 10.059, 7.57], [0.941, 3.118, 8.256], [0.394, 9.091, 9.488], [7.827, 8.569, 9.369], [2.395, 0.167, 6.084], [0.589, 4.938, 12.839], [6.951, 9.08, 13.042], [8.362, 2.306, 6.776], [9.616, 1.968, 10.146], [4.749, 7.971, 5.367], [0.517, 7.113, 5.905], [4.431, 6.442, 5.751], [7.456, 7.098, 9.898], [0.293, 8.938, 7.904], [9.108, 3.203, 12.409], [5.069, 9.499, 5.825], [7.617, 0.392, 19.619], [6.55, 2.188, 19.58], [8.988, 0.436, 18.049], [3.729, 9.155, 21.934], [4.846, 7.406, 22.223], [6.211, 0.403, 23.696], [10.362, 3.899, 20.03], [3.727, 5.66, 21.935], [4.844, 0.405, 22.221], [7.131, 6.815, 15.513], [7.819, 2.285, 17.948], [7.51, 9.149, 23.324], [3.729, 2.157, 21.933], [10.382, 7.466, 20.143], [8.979, 5.652, 21.935], [6.255, 2.149, 21.737], [8.654, 0.399, 23.746], [5.442, 5.353, 17.843], [9.115, 7.451, 18.6], [2.261, 9.153, 23.328], [1.297, 5.671, 19.57], [3.405, 3.907, 23.747], [2.355, 3.918, 19.716], [7.674, 3.951, 19.788], [8.654, 3.898, 23.745], [4.843, 3.908, 22.221], [8.658, 7.401, 23.752], [7.506, 2.148, 23.322], [3.832, 0.458, 18.623], [7.818, 8.931, 17.988], [2.638, 9.348, 17.979], [2.258, 2.155, 23.323], [3.827, 7.579, 18.188], [0.962, 3.906, 23.697], [8.98, 9.149, 21.934], [1.196, 9.229, 19.61], [3.694, 3.821, 16.278], [10.098, 7.401, 22.227], [10.094, 3.9, 22.222], [1.009, 9.144, 21.744], [7.509, 5.65, 23.324], [10.359, 0.408, 20.033], [6.518, 9.139, 19.603], [3.41, 7.408, 23.754], [1.17, 2.134, 19.588], [7.665, 7.412, 20.028], [5.123, 2.077, 18.16], [5.147, 0.383, 20.149], [6.257, 9.147, 21.74], [6.217, 7.401, 23.697], [3.835, 3.784, 18.278], [2.33, 7.467, 19.673], [6.212, 3.904, 23.695], [2.258, 5.656, 23.327], [2.391, 0.394, 20.021], [1.005, 2.149, 21.739], [2.62, 2.016, 18.097], [9.118, 3.895, 18.297], [6.256, 5.651, 21.739], [2.735, 5.702, 17.926], [1.006, 5.649, 21.741], [7.867, 5.841, 18.087], [3.662, 5.362, 14.312], [3.404, 0.407, 23.746], [8.978, 2.148, 21.931], [5.175, 9.337, 18.05], [0.967, 7.4, 23.702], [0.963, 0.405, 23.697], [8.417, 0.357, 16.163], [6.477, 5.649, 19.638], [5.12, 7.356, 19.886], [10.094, 0.4, 22.222], [1.325, 7.112, 15.374], [9.918, 5.871, 14.817], [1.146, 4.559, 15.75], [10.348, 9.138, 18.061], [7.79, 2.363, 15.074], [5.222, 7.212, 13.718], [2.224, 9.185, 15.585], [2.884, 4.224, 12.217], [3.592, 8.421, 11.899], [2.392, 5.704, 15.886], [3.938, 7.481, 16.24], [10.354, 5.763, 18.152], [6.885, 5.348, 16.434], [8.489, 4.324, 16.238], [6.662, 9.229, 15.834], [10.307, 2.154, 18.053], [6.036, 5.978, 11.92], [5.109, 3.943, 20.04]]}, "structure_after_r2SCAN": {"cell_angstrom": [10.5, 10.5, 29.0], "elements": "Si O O Si O O Si O O O O O O O O O O O Si Si O Si O O O O Si Si O O Si O O Si Si O Si O Si Si O O O O Si Si O O O O O O O Si Si O O O Si Si Si O O Si O O O Si O O O Si O Hf Hf O Hf O O O Hf O O Hf O O O O O O Hf Hf Hf O O O O Hf O Hf Hf O O Hf Hf O O Hf O Hf Hf O Hf O Hf O Hf O O O O O Hf O O Hf O O O Hf O O O O O O O O O O O Hf O Hf O Sr O O Sr Sr Sr Sr O Ti O O Ti O Sr O O O", "tags": "110110010111001001101111011001000100010100000111100100100011011010001010111222122112212221121211222211121221122221121111221122121121211221221112111111111111111111", "positions_angstrom": [[3.96, 10.132, 12.436], [3.519, 6.705, 9.802], [6.627, 9.704, 5.389], [9.172, 1.81, 11.646], [4.441, 3.234, 13.545], [6.718, 4.893, 7.583], [4.509, 2.993, 8.296], [5.879, 2.915, 9.128], [7.6, 8.615, 7.681], [10.455, 0.956, 12.246], [6.133, 4.866, 14.894], [9.368, 8.902, 9.915], [5.556, 5.339, 5.246], [1.045, 4.351, 5.907], [3.873, 9.45, 9.644], [8.348, 3.036, 8.246], [1.243, 9.675, 5.52], [7.507, 4.615, 10.176], [9.887, 4.732, 11.808], [0.204, 8.68, 6.297], [5.181, 0.32, 11.613], [6.748, 10.291, 11.657], [4.241, 9.969, 13.976], [1.503, 8.156, 10.18], [4.457, 6.346, 7.366], [7.751, 1.117, 11.838], [3.123, 8.203, 10.366], [7.862, 9.688, 6.466], [9.864, 2.401, 6.21], [10.414, 4.504, 10.255], [4.021, 10.445, 8.406], [7.293, 3.114, 5.798], [2.915, 6.08, 5.273], [0.345, 3.044, 9.741], [3.371, 5.82, 8.428], [4.822, 3.277, 6.717], [7.117, 3.914, 8.827], [0.975, 0.082, 9.945], [1.555, 5.878, 6.162], [4.569, 4.423, 14.584], [3.652, 4.265, 8.846], [3.831, 10.454, 5.285], [1.917, 5.953, 7.744], [3.85, 1.557, 8.495], [6.113, 4.17, 6.244], [1.285, 0.933, 11.288], [6.969, 9.743, 10.111], [8.747, 5.901, 11.926], [2.554, 0.436, 12.12], [1.891, 1.73, 6.138], [5.171, 9.845, 7.424], [1.562, 2.476, 10.74], [8.015, 0.734, 6.955], [0.844, 2.901, 6.643], [7.334, 6.009, 11.03], [9.223, 9.119, 5.788], [2.683, 10.059, 7.57], [0.941, 3.118, 8.256], [0.398, 9.132, 9.487], [7.843, 8.61, 9.347], [2.395, 0.167, 6.084], [0.641, 5.086, 12.687], [6.951, 9.303, 12.87], [8.362, 2.306, 6.776], [9.625, 2.023, 10.092], [4.749, 7.971, 5.367], [0.517, 7.113, 5.905], [4.431, 6.442, 5.751], [7.486, 7.14, 9.859], [0.293, 8.938, 7.904], [9.16, 3.296, 12.342], [5.069, 9.499, 5.825], [7.866, 0.956, 19.281], [6.797, 2.743, 19.245], [9.234, 0.974, 17.723], [3.985, 9.723, 21.605], [5.103, 7.974, 21.894], [6.468, 0.971, 23.366], [10.607, 4.454, 19.692], [3.984, 6.228, 21.606], [5.1, 0.973, 21.891], [7.394, 7.39, 15.25], [8.054, 2.832, 17.591], [7.766, 9.717, 22.995], [3.985, 2.725, 21.604], [10.635, 8.035, 19.806], [9.236, 6.22, 21.606], [6.512, 2.717, 21.408], [8.91, 0.967, 23.417], [5.644, 5.969, 17.561], [9.36, 8.016, 18.276], [2.518, 9.721, 22.999], [1.518, 6.213, 19.261], [3.661, 4.475, 23.418], [2.598, 4.464, 19.458], [7.927, 4.506, 19.44], [8.91, 4.466, 23.416], [5.1, 4.476, 21.892], [8.915, 7.969, 23.423], [7.763, 2.716, 22.992], [4.076, 0.998, 18.296], [8.069, 9.498, 17.668], [2.891, 9.872, 17.672], [2.515, 2.723, 22.994], [4.073, 8.076, 17.887], [1.219, 4.474, 23.368], [9.237, 9.717, 21.605], [1.453, 9.775, 19.284], [3.877, 4.349, 16.032], [10.354, 7.969, 21.897], [10.35, 4.468, 21.892], [1.266, 9.712, 21.415], [7.766, 6.218, 22.995], [10.609, 0.951, 19.69], [6.765, 9.698, 19.278], [3.667, 7.976, 23.425], [1.41, 2.68, 19.272], [7.922, 7.985, 19.713], [5.374, 2.628, 17.818], [5.403, 0.943, 19.806], [6.514, 9.715, 21.411], [6.473, 7.969, 23.368], [4.059, 4.331, 18.029], [2.584, 8.004, 19.354], [6.469, 4.472, 23.366], [2.515, 6.224, 22.998], [2.648, 0.935, 19.698], [1.262, 2.717, 21.41], [2.866, 2.576, 17.814], [9.371, 4.441, 17.968], [6.513, 6.219, 21.41], [2.93, 6.206, 17.652], [1.263, 6.217, 21.412], [8.094, 6.426, 17.778], [3.674, 5.709, 13.987], [3.661, 0.975, 23.416], [9.235, 2.716, 21.602], [5.415, 9.853, 17.718], [1.224, 7.968, 23.373], [1.22, 0.973, 23.367], [8.648, 0.881, 15.834], [6.732, 6.221, 19.334], [5.373, 7.915, 19.582], [10.351, 0.968, 21.893], [1.497, 7.539, 15.038], [10.072, 6.342, 14.536], [1.246, 5.009, 15.59], [10.615, 9.69, 17.705], [7.789, 2.898, 14.968], [5.326, 7.488, 13.655], [2.29, 9.64, 15.362], [2.966, 4.402, 12.061], [3.607, 8.536, 11.886], [2.52, 6.131, 15.637], [4.105, 7.894, 15.946], [10.571, 6.317, 17.836], [7.09, 5.945, 16.178], [8.643, 4.873, 15.938], [6.859, 9.761, 15.521], [10.545, 2.701, 17.734], [6.009, 6.105, 11.845], [5.37, 4.496, 19.715]]}, "run_times": ["melt and quench of 2 cells with the learned potential PET-MAD, 64 runs (162 atoms): 2,042 to 5,028 s each on 4 vCPUs (AMD EPYC, Intel Xeon).", "r²SCAN relaxation, 128 runs (162 atoms): 118 to 1,230 s each on 16 vCPUs (AMD EPYC, Intel Xeon).", "HSE06 single point, 4 runs (162 atoms): 370 to 527 s each on 16 vCPUs (AMD EPYC)."]}